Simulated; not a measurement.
{"formula": "ZnGeF6", "space_group": "R-3", "property": "phonon spectrum", "method": {"name": "harmonic phonons by finite displacements in r²SCAN", "program": "The DFT code for the forces and phonopy 4.13 for the interpolation, with our own scripts for the force constants and sums", "known_error": "In our tests of r²SCAN on insulators without moments, the highest optical frequency at Γ, without any longitudinal shift, was typically 1.3% from the measured one (91 crystals) and the entropy at 298 K 1.2% (62), with nine in ten within about 6 and 4%, but one soft polar mode was 30% too low."}, "notes": ["The force constants are from frozen waves at 8 distinct wavevectors, on a superlattice that is at least 14 Å across.", "The LO–TO splitting is from Born charges and ε∞ found by perturbation theory with r²SCAN.", "The optical frequencies at Γ are without the shift of the longitudinal modes.", "The sums over the modes are given whether or not the crystal survives to each temperature, and leave out anharmonicity and thermal expansion.", "An instability between the calculated wavevectors could be missed, as could a weak one to a uniform strain.", "The Debye temperature is that of a Debye spectrum with the same mean frequency, and can lie far from the usual one, which rests on the sound waves.", "The dispersion's lines are in the reciprocal axes of the conventional cell, and run from Γ up to the wave that doubles the primitive cell. A point with * is interpolated, which is least sure for the lowest branches, and can make a real mode imaginary. At ζ = 0 the longitudinal modes have their shift for that direction.", "Wavevectors q are in the reciprocal axes of the conventional cell.", "The remaining notes are on the crystal's structure and ground state.", "The gap of a halide in r²SCAN is typically 25 to 35% too narrow, by our tests."], "values": {"has_imaginary_modes": false, "highest_frequency_cm-1": 695, "optical_frequencies_at_gamma_cm-1": [132, 132, 171, 173, 173, 210, 219, 219, 269, 325, 339, 339, 345, 358, 358, 459, 459, 595, 598, 598, 662], "highest_longitudinal_frequency_at_gamma_cm-1": 690, "frequencies_at_zone_boundary_cm-1": {"q = (0, 1/2, 1)": [69, 70, 100, 131, 140, 168, 175, 177, 186, 229, 246, 282, 293, 321, 343, 353, 378, 405, 459, 579, 597, 600, 608, 640], "q = (1/2, 0, 1/2)": [94, 108, 110, 114, 117, 155, 187, 196, 212, 235, 258, 262, 306, 318, 340, 352, 359, 381, 494, 502, 573, 575, 653, 682], "q = (0, 0, 3/2)": [105, 105, 107, 107, 135, 157, 189, 189, 226, 226, 253, 281, 333, 338, 338, 341, 341, 356, 498, 498, 573, 573, 653, 695]}, "dispersion_cm-1": {"(ζ, 0, 0)": {"ζ = 0": [0, 0, 0, 132, 132, 171, 173, 196, 210, 219, 243, 269, 325, 339, 339, 345, 358, 401, 459, 459, 595, 598, 662, 682], "ζ = 3/8*": [70, 85, 106, 121, 122, 162, 182, 187, 217, 228, 245, 272, 310, 321, 335, 351, 361, 393, 478, 500, 580, 590, 653, 674], "ζ = 3/4": [66, 102, 109, 117, 138, 157, 174, 191, 221, 232, 243, 274, 309, 333, 337, 351, 362, 377, 489, 500, 574, 600, 650, 672], "ζ = 9/8*": [68, 84, 115, 121, 128, 163, 179, 185, 221, 232, 242, 286, 316, 335, 338, 349, 356, 369, 477, 502, 581, 588, 652, 684], "ζ = 3/2": [69, 70, 100, 131, 140, 168, 175, 177, 186, 229, 246, 282, 293, 321, 343, 353, 378, 405, 459, 579, 597, 600, 608, 640]}, "(ζ, ζ, 0)": {"ζ = 0": [0, 0, 0, 132, 132, 171, 173, 196, 210, 219, 243, 269, 325, 339, 339, 345, 358, 401, 459, 459, 595, 598, 662, 682], "ζ = 1/6*": [50, 76, 85, 118, 130, 171, 173, 190, 215, 227, 250, 268, 315, 319, 343, 348, 356, 397, 473, 485, 581, 599, 656, 676], "ζ = 1/4": [69, 100, 113, 114, 133, 153, 172, 191, 224, 226, 247, 268, 307, 320, 338, 346, 366, 394, 492, 496, 573, 600, 650, 667], "ζ = 1/3*": [83, 97, 105, 129, 138, 146, 175, 183, 222, 234, 237, 268, 303, 324, 334, 347, 382, 390, 486, 519, 581, 602, 645, 651], "ζ = 1/2": [69, 70, 100, 131, 140, 168, 175, 177, 186, 229, 246, 282, 293, 321, 343, 353, 378, 405, 459, 579, 597, 600, 608, 640]}, "(0, 0, ζ)": {"ζ = 0": [0, 0, 0, 132, 132, 173, 173, 208, 210, 219, 219, 318, 325, 339, 339, 351, 358, 358, 459, 459, 598, 598, 662, 690], "ζ = 3/8*": [30, 30, 49, 131, 131, 175, 175, 192, 221, 221, 224, 311, 329, 338, 338, 352, 357, 357, 464, 464, 596, 596, 660, 691], "ζ = 3/4*": [59, 59, 90, 127, 127, 177, 179, 179, 225, 225, 238, 299, 332, 336, 336, 353, 353, 354, 476, 476, 588, 588, 657, 692], "ζ = 9/8*": [85, 85, 120, 120, 120, 165, 186, 186, 226, 226, 248, 287, 333, 336, 336, 346, 346, 355, 491, 491, 578, 578, 654, 694], "ζ = 3/2": [105, 105, 107, 107, 135, 157, 189, 189, 226, 226, 253, 281, 333, 338, 338, 341, 341, 356, 498, 498, 573, 573, 653, 695]}}, "density_of_states": {"bin_width_cm-1": 40, "percent_of_modes": [0, 4, 9, 10, 10, 9, 7, 5, 13, 7, 0, 2, 5, 1, 8, 2, 7, 1]}, "mean_frequency_cm-1": 315, "mean_frequency_by_element_cm-1": {"Zn": 186, "Ge": 316, "F": 336}, "debye_temperature_of_the_mean_frequency_K": 604, "widest_gap_cm-1": 54, "branch_groups": [{"branches": 18, "range_cm-1": [0, 405], "kinetic_energy_percent": {"F": 71, "Zn": 17, "Ge": 13}}, {"branches": 6, "range_cm-1": [459, 695], "kinetic_energy_percent": {"F": 88, "Ge": 12}}], "zero_point_energy_meV_per_atom": 58.5, "vibrational_free_energy_meV_per_atom": {"50 K": 58, "100 K": 56, "200 K": 46, "298 K": 27, "600 K": -68, "1000 K": -250}, "vibrational_entropy_J_per_K_mol_atoms": {"50 K": 1.5, "100 K": 5.7, "200 K": 14.6, "298 K": 22.0, "600 K": 37.4, "1000 K": 49.7}, "isochoric_heat_capacity_J_per_K_mol_atoms": {"50 K": 3.4, "100 K": 9.1, "200 K": 16.5, "298 K": 20.1, "600 K": 23.5, "1000 K": 24.4}, "isochoric_specific_heat_at_298_K_J_per_g_K": 0.638, "mean_on_site_force_constant_N_per_m": {"Zn": 167, "Ge": 591, "F": 162}, "rms_displacement_along_one_axis_at_298_K_Å": {"Zn": 0.09, "Ge": 0.078, "F": 0.109}, "rms_displacement_along_one_axis_at_0_K_Å": {"Zn": 0.043, "Ge": 0.036, "F": 0.062}, "rms_displacement_by_axis_at_298_K_Å": {"Zn": {"c": 0.087, "perpendicular to c": 0.092}, "Ge": {"c": 0.075, "perpendicular to c": 0.08}, "F": {"c": 0.11, "perpendicular to c": 0.109}}}, "structure": {"cell": {"a": 4.96, "c": 13.279}, "sites": [["Zn", "3a", 0, 0, 0], ["Ge", "3b", 0, 0, 0.5], ["F", "18f", 0.0226, 0.3869, 0.2451]], "relaxed_in": "r²SCAN", "starting_structure": "a calculated one, made by putting other elements into a structure from the Materials Project or the Crystallography Open Database and relaxing it with the learned potential PET-OMat"}, "ground_state": {"method": "r²SCAN", "program": "dft", "energy_above_hull_meV_per_atom": 0, "magnetic_order": "none"}, "notes_on_the_results": {"notes": ["The zone's boundary is listed only where a wave doubles the cell. The softest mode there has 36% of its kinetic energy on F, 33% on Zn and 31% on Ge, and moves the atoms mostly perpendicular to c."]}, "run_times": {"this_property": ["r²SCAN single point, 43 runs: from 6 s (8 atoms, 128 k-points) to 19 s (16 atoms, 64 k-points) on 4 vCPUs (AMD EPYC), summing to 11 min.", "r²SCAN single point, 48 runs (32 atoms, 32 k-points): 10 to 13 s each on 16 vCPUs (AMD EPYC), summing to 9.1 min.", "r²SCAN DFPT permittivity and Born charges with their ground state (8 atoms, 100 k-points, further k-points of its own for the field's response): 11 s on 4 vCPUs (AMD EPYC).", "phonopy, phonon spectrum and thermal properties from given force constants (8 atoms): 5 s on 4 vCPUs (AMD EPYC).", "phonopy, phonon density of states from given force constants (8 atoms): 3 s on 4 vCPUs (AMD EPYC).", "phonopy, phonon dispersion from given force constants (8 atoms): 1 s on 4 vCPUs (AMD EPYC).", "Together these used 3.2 vCPU-hours."]}}